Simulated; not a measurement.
{"subject": "GaSb with P on 3.12% of the Sb sites (5.5×10²⁰ cm⁻³)", "series": ["Dopants on 3.12% of the Sb sites of GaSb (5.5×10²⁰ cm⁻³)", "P on Sb in GaSb"], "host": {"name": "GaSb", "space_group": "F-43m", "conventional_vectors_ang": {"a": [0.0, 0.0, -6.105], "b": [0.0, 6.105, 0.0], "c": [6.105, 0.0, 0.0]}, "about": "Its lattice was relaxed beforehand in our DFT code, with r²SCAN+rVV10.", "conduction_edge_at": "Γ", "valence_edge_at": "Γ"}, "cell": {"about": "One neutral dopant in a periodic cell with the undoped lattice, so the dopants form an ordered array, all of them substitutional, with no pairs, clusters or compensating defects. It doesn't show whether so much can be dissolved, or how much of it would be active in a real sample. In particular, one neutral dopant can't form a negative DX centre by taking another's electron.", "formula": "Ga32Sb31P", "nearest_dopants_apart_ang": 12.2, "vectors_ang": [[12.209, 0.0, 0.0], [0.0, 12.209, 0.0], [0.0, 0.0, 12.209]]}, "structure": {"method": "r²SCAN in VASP 6.6.1 (our patched build), on a k-mesh of 3×3×3, through Γ, with our own optimiser. PBEsol first relaxed 6 starts with no symmetry in a cell of 64 atoms: the dopant on its site, with its neighbours moved out or in, with a bond broken in either of two ways, and shaken. r²SCAN then relaxed the lowest few there, each with the symmetry that it nearly had, and the best once more with no symmetry and a bond stretched. A form with less symmetry is taken only if it's lower by about 0.03 eV. In r²SCAN, a dopant whose valence differs from the replaced atom's began with a moment, and unless one is given lost it, or was lower without it. A hybrid's own relaxation, which wasn't run, might trap a carrier that this leaves free.", "site": "Sb site, beside 4 Ga", "point_group": "-43m", "keeps_the_site's_symmetry": true, "dopant's_move_ang": 0.0, "bonds_ang": ["Ga 2.436", "Ga 2.436", "Ga 2.436", "Ga 2.436"], "the_replaced_atom's_bonds_ang": ["Ga 2.643", "Ga 2.643", "Ga 2.643", "Ga 2.643"], "atoms_near_the_dopant_ang": ["P 0.000 0.000 0.000", "Ga -1.407 1.407 1.407", "Ga -1.407 -1.407 -1.407", "Ga 1.407 1.407 -1.407", "Ga 1.407 -1.407 1.407"]}, "lattice_strain": {"method": "r²SCAN in VASP 6.6.1 (our patched build): the doped cell's stress, less the undoped cell's and corrected for the plane waves' cutoff and the forces left on its atoms, over the host's stiffness. This is the strain that would free the cell, to first order, averaged over the dopant's orientations. It includes the free carriers' own effect. The bands below are at the undoped lattice, and the gap's further change is the undoped host's under this strain, in r²SCAN.", "known_error": "Against measured lattices, for 17 dopants in Si, Ge, diamond, GaAs, GaSb and two oxides, the median error in the strain over the dopants' density was 0.25 Å³, or 9%, with every sign right, which passed our check. In those oxides, Nb's in SrTiO₃ was 1% too large, and Sn's in In₂O₃ 37% too small. It has no layered host.", "mean_linear_strain_percent": -0.343, "linear_strain_over_the_dopants'_density_ang3": -6.24, "gap's_further_change_eV": 0.079}, "bands": {"method": "Each method is a self-consistent run in VASP 6.6.1 (our patched build) on the structure above, with a Gaussian smearing of 0.08 eV and no spin–orbit coupling. Our own script unfolds its orbitals by projecting them on the host's Bloch states. A doped cell's band edge is where most of the weight of the host's edge state has gone, so the dopant's own states may lie in the gap beyond it. Where the dopant splits degenerate states, an edge or valley is the mean of those that fold onto one k-point of the cell. Changes are from the same cell with no dopant, and an edge's own shift is against the mean potential at the cores of the host's atoms beyond the dopant's neighbours. A share on an atom is that of the weight within all the atoms' spheres. Carriers count as free where over half of their orbital (or 35%, if that gives a whole number of them) lies on the host's few states nearest the edge, or nearly all on its nearest dozen, and the edge itself holds some. Two filled orbitals that share one such state evenly count as one. The plane waves reach 430 eV, with the PAW files Ga_d_GW, P_GW and Sb_GW. The array folds host states near the conduction edge onto each other, and the dopant's self-consistent potential mixes them. The scattering potential is the root-mean-square matrix element between those that first become nearly level, about 0.14 eV from the edge and 0.89 Å⁻¹ apart, times the cell's volume. Where a second band is nearly level at the same wavevector, the mean includes the element with it too, which may be zero by symmetry. In the Born approximation the rate of scattering between them goes as its square. It isn't a mobility, and says nothing of scattering between other states. It's left out where the dopant mixes them strongly with further levels.", "known_error": "For 11 isovalent dopants in tetrahedral hosts and In₂O₃, HSE06's change of gap, with the lattice free, always had the measured sign, and a median error of 0.02 eV, or 18% (15 to 34% in the meta-GGAs). It missed our check on the differences between one host's dopants. In our tests on F in ZnO and Al in Si, a cutoff of 620 eV with finer grids moved the meta-GGAs' change of gap, Fermi level and mass by at most 1%. For Al in 54 atoms of Si, a finer k-mesh moved HSE06's by 3%, 1% and under 1%. The array's shape matters. For 147 dopants in two shapes of cell, scaled to one concentration, r²SCAN's change of gap differed by a median of 0.012 eV (28% of it), and for one in ten by over 0.04 eV, or more than its own size. ", "r²SCAN, a meta-GGA": {"k_mesh": "5×5×5, through Γ", "spin": "It was run without spin.", "outcome": "It gives no free carriers.", "gap_change_eV": -0.054, "conduction_edge": {"shift_eV": -0.082, "weight_kept_percent": 98, "on_the_dopant_percent": 3.1, "split_between": [{"shift_eV": -0.157, "weight_percent": 73}, {"shift_eV": 0.144, "weight_percent": 24}]}, "valence_edge": {"shift_eV": -0.028, "weight_kept_percent": 98, "on_the_dopant_percent": 1.2}, "gap_between_the_cell's_filled_and_empty_bands_at_the_k_points_run_eV": 0.377, "next_valleys": [{"band": "conduction", "at": "L", "from_the_edge_when_undoped_eV": 0.194, "change_eV": 0.041}, {"band": "conduction", "at": "0.81 of the way from Γ to X", "from_the_edge_when_undoped_eV": 0.557, "change_eV": 0.073}], "conduction_band_at_the_level_that_one_electron_for_each_dopant_would_reach": {"slope_over_the_undoped_band's": 0.97, "at_each_pair_of_k_points": [0.97, 0.97, 0.98, 0.97], "with_only_the_seven_nearest_put_down_to_the_array": 0.96, "with_the_array's_own_slowing": 0.94, "weight_kept_percent": 89, "on_the_dopant_percent": 3.2, "mostly_in_its_shell": "s", "on_the_replaced_atom_when_undoped_percent": 1.6}, "scattering_potential_for_electrons_eV_ang3": 110.0, "notes": ["The cell's own gap is narrower than that between these edges, since other states lie between them."]}, "TASK, a meta-GGA made for band gaps": {"k_mesh": "5×5×5, through Γ", "spin": "It was run without spin.", "outcome": "It gives no free carriers.", "gap_change_eV": -0.046, "conduction_edge": {"shift_eV": -0.076, "weight_kept_percent": 98, "on_the_dopant_percent": 3.1, "split_between": [{"shift_eV": -0.142, "weight_percent": 78}, {"shift_eV": 0.175, "weight_percent": 20}]}, "valence_edge": {"shift_eV": -0.03, "weight_kept_percent": 98, "on_the_dopant_percent": 1.1}, "gap_between_the_cell's_filled_and_empty_bands_at_the_k_points_run_eV": 0.779, "next_valleys": [{"band": "conduction", "at": "L", "from_the_edge_when_undoped_eV": 0.225, "change_eV": 0.033}, {"band": "conduction", "at": "0.81 of the way from Γ to X", "from_the_edge_when_undoped_eV": 0.684, "change_eV": 0.063}], "conduction_band_at_the_level_that_one_electron_for_each_dopant_would_reach": {"slope_over_the_undoped_band's": 0.97, "at_each_pair_of_k_points": [0.97, 0.97, 0.97, 0.97], "with_only_the_seven_nearest_put_down_to_the_array": 0.96, "with_the_array's_own_slowing": 0.93, "weight_kept_percent": 88, "on_the_dopant_percent": 3.3, "mostly_in_its_shell": "s", "on_the_replaced_atom_when_undoped_percent": 1.6}, "scattering_potential_for_electrons_eV_ang3": 110.0, "notes": ["The cell's own gap is narrower than that between these edges, since other states lie between them."]}, "LAK, a meta-GGA made for gaps and bonding": {"k_mesh": "5×5×5, through Γ", "spin": "It was run without spin.", "outcome": "It gives no free carriers.", "gap_change_eV": -0.051, "conduction_edge": {"shift_eV": -0.081, "weight_kept_percent": 98, "on_the_dopant_percent": 2.8, "split_between": [{"shift_eV": -0.171, "weight_percent": 64}, {"shift_eV": 0.095, "weight_percent": 33}]}, "valence_edge": {"shift_eV": -0.03, "weight_kept_percent": 98, "on_the_dopant_percent": 1.1}, "gap_between_the_cell's_filled_and_empty_bands_at_the_k_points_run_eV": 0.621, "next_valleys": [{"band": "conduction", "at": "L", "from_the_edge_when_undoped_eV": 0.126, "change_eV": 0.041}, {"band": "conduction", "at": "0.81 of the way from Γ to X", "from_the_edge_when_undoped_eV": 0.455, "change_eV": 0.072}], "conduction_band_at_the_level_that_one_electron_for_each_dopant_would_reach": {"slope_over_the_undoped_band's": 0.97, "at_each_pair_of_k_points": [0.97, 0.97, 0.97, 0.97], "with_only_the_seven_nearest_put_down_to_the_array": 0.96, "with_the_array's_own_slowing": 0.93, "weight_kept_percent": 89, "on_the_dopant_percent": 3.1, "mostly_in_its_shell": "s", "on_the_replaced_atom_when_undoped_percent": 1.6}, "scattering_potential_for_electrons_eV_ang3": 110.0, "notes": ["The cell's own gap is narrower than that between these edges, since other states lie between them."]}, "no_result": {"HSE06": "It wasn't run in this cell."}}, "run_times": ["PBEsol relaxation of a doped cell in VASP, 6 runs (64 atoms): 144 to 350 s each on 16 vCPUs (AMD EPYC).", "r²SCAN relaxation of a doped cell in VASP, 2 runs (64 atoms): 734 to 3,828 s each on 32 vCPUs (AMD EPYC).", "r²SCAN stress of the doped cell in VASP (64 atoms): 1,461 s on 32 vCPUs (AMD EPYC).", "r²SCAN stress of the undoped cell in VASP (64 atoms): 1,330 s on 32 vCPUs (Intel Xeon).", "r²SCAN bands of the doped cell in VASP (64 atoms): 1,362 s on 32 vCPUs (Intel Xeon).", "r²SCAN bands of the undoped cell in VASP (64 atoms): 1,510 s on 32 vCPUs (AMD EPYC).", "TASK bands of the doped cell in VASP (64 atoms): 1,588 s on 32 vCPUs (AMD EPYC).", "TASK bands of the undoped cell in VASP (64 atoms): 1,824 s on 32 vCPUs (AMD EPYC).", "LAK bands of the doped cell in VASP (64 atoms): 1,155 s on 32 vCPUs (AMD EPYC).", "LAK bands of the undoped cell in VASP (64 atoms): 1,445 s on 32 vCPUs (Intel Xeon)."]}